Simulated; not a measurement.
{"formula": "ScNb2O6", "space_group": "P2_1/c", "property": "band gap", "method": {"name": "HSE06, without phonons or spin–orbit coupling", "program": "dft"}, "notes": ["HSE06 exaggerates a metal's splitting of the spins, and can make a half-metal of one that really has no such gap, or no moments.", "The calculation keeps the crystal's symmetry, so it could miss a gap that needs orbitals or charges to order, or atoms to pair.", "Spin–orbit coupling, which is left out, can open a gap in a partly filled 4d or 5d shell.", "An atomic sphere holds only a third to three quarters of a 4d or 5d ion's spin.", "The remaining notes are on the crystal's structure and ground state.", "Without a U, r²SCAN can turn an insulating oxide or halide with moments into a metal.", "r²SCAN can give a metal moments that are too large, or that the real one lacks, and can choose the wrong order."], "caution": "Some of these results are doubtful; see the notes after them.", "values": {"band_gap_eV": 0.0, "gap_of_one_spin_eV": 4.38, "sizes_of_the_largest_moments_within_atomic_spheres_μB": {"Nb": 0.24}}, "structure": {"cell": {"a": 7.879, "b": 4.77, "c": 5.702, "beta": 94.07}, "sites": [["Sc", "2a", 0, 0, 0], ["Nb", "4e", 0.3274, 0.0048, 0.3433], ["O", "4e", 0.1099, 0.1883, 0.3058], ["O", "4e", 0.244, 0.7057, 0.5552], ["O", "4e", 0.4377, 0.1971, 0.639]], "relaxed_in": "r²SCAN", "starting_structure": "a calculated one from the Open Quantum Materials Database"}, "ground_state": {"method": "r²SCAN", "program": "dft", "energy_above_hull_meV_per_atom": 46, "band_gap_eV": 0.0, "magnetic_order": "ferromagnetic", "kind_of_order_is_decided_in_this_method": false}, "notes_on_the_results": {"notes": ["It is a half-metal in HSE06: the minority spin has a gap of 4.38 eV, with the Fermi level about 4.1 eV above the gap's lower edge.", "In r²SCAN it isn't a half-metal.", "The remaining notes are on the crystal's structure and ground state.", "The magnetic order is undecided, since the lowest states are too close to rank with confidence."], "on_the_method": {"known_error": "In our tests HSE06 and r²SCAN disagreed on which magnets are half-metals, as on Co₂MnSi and Co₂FeSi, and we have no test of one spin's gap against measurement."}}, "run_times": {"this_property": ["HSE06 single point with band energies, 2 runs (18 atoms, 80 k-points, bands at 9 k-points, spin-polarised): 11 to 13 min each on 16 vCPUs.", "PBEsol+U single point, 2 runs (18 atoms, 18 k-points, spin-polarised): 12 to 20 s each on 4 vCPUs.", "PBEsol+U search for the lowest filling of the orbitals (18 atoms, 18 k-points, spin-polarised, light settings): 2.3 min on 4 vCPUs (AMD EPYC).", "Together these used 6.6 vCPU-hours."]}}